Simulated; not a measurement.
{"series": "Selective deposition: aniline on each surface", "what_changes": "the surface", "about": "These values are gathered from the members' own records, and the series may have further members that aren't given here. A pair of members is compared in the methods that have both. The methods disagree on it if two put it in opposite orders, each by more than any stated margin, and it's otherwise too close to tell if one is within that margin. Signs are counted likewise. A percentage is null where the mean size is within the margin. Agreement between methods doesn't show that they're right.", "quantities": [{"quantity": "the whole molecule's adsorption energy, in eV", "methods_and_checks": ["Plane-wave PAW DFT on slabs in the DFT code. Learned potentials proposed the structures, r²SCAN+rVV10 converged them, and any other method is a single point on those. Energies have no zero-point terms. The fastest of the searched reactions is taken for each member, by transition-state theory at 250 °C and 10 Pa, so its sort can change along the series. No rate can exceed the gas's collisions with a site. A star marks what is bound to the surface, and an amorphous face is one small patch, whose sites may not be typical. A product can fall back until its by-product leaves, or until a further step uses it up, which is assumed to take a second. An H atom that splits off an arriving molecule on a metal is assumed not to return. This method's transition states missed our check against measurements: r²SCAN+rVV10 put 18 of 19, mostly of small molecules on silicon and metals, lower against the gas than experiments do, and was off by 0.38 eV on average (76% of their mean size, or 3.7 decades in a rate at 250 °C), and rev-vdW-DF2 by 0.30 eV (59%). A second check judged r²SCAN+rVV10's mean errors by pass marks that we fixed beforehand. Its measurements are mostly of small molecules, and its desorptions mostly of weakly bound ones, near 200 K. The 55 free-energy barriers to desorption from metals were 22% off, mostly too high, which passes, but is no better than guessing one value for all (rev-vdW-DF2 was 30% off, mostly too low, and misses). Without Au and Ag r²SCAN+rVV10's error is 32%, which would miss. The 31 on bare oxides and graphite were 18% off, which passes (rev-vdW-DF2 was 29% off, and misses). The 20 prefactors of desorption were 1.5 decades off, mostly too high, which only just passes, but is no better than guessing one value for all. The 16 free-energy barriers to a first reaction on metals were 26% off, mostly too low, which misses (rev-vdW-DF2 was 26% off, mostly too low, and misses). The 14 free-energy barriers to a layer's decomposition on metals were 51% off, mostly too high, which misses, and is no better than guessing one value for all (rev-vdW-DF2 was 50% off, and misses). The worst was four times too high, in a perfect layer that left its fragments no free site, and 3 more layers gave no value. The 10 chances that a precursor reacts at a collision were 4.2 decades off, too high in 8, which misses, and is no better than guessing one value for all (rev-vdW-DF2 was 4.0 decades off, too high in 8, and misses). About half of those references are our estimates from the dose that saturates a face, whereas the calculation is for its best site. The 12 chances that H₂ or CH₄ reacts at a collision with a metal were 1.6 decades off, too high in 12, which passes (rev-vdW-DF2 was 1.0 decades off, too high in 10, and passes). The 43 full layers' densities were 27% off, which misses. On metals the outcome was right for 42 of 43 molecules that react on heating, and 18 of 27 that leave whole, which misses. Another 5 of its slowest cases hadn't ended. No rate was checked for a precursor of Mo, Ru or Hf, on a native oxide, or for any precursor on a layer. These are calculated steps on ideal slabs, and no forecast of whether or where a film grows, even where the methods agree. A rule that we built on such steps called 22 of 50 published cases of selective deposition rightly (44%), where always saying “no selectivity” gets 25."], "members": [{"member": "4H-SiC(0001), with one H on each top Si atom", "r²SCAN+rVV10": -0.46, "rev-vdW-DF2": -0.43, "optB88-vdW": -0.57, "HSE06-D3(BJ)": -0.58, "ωB97M-V": -0.57}, {"member": "4H-SiC(0001), with one OH on each top Si atom", "r²SCAN+rVV10": -0.64, "rev-vdW-DF2": -0.55, "optB88-vdW": -0.74, "HSE06-D3(BJ)": -0.64, "ωB97M-V": -0.67}, {"member": "AlN(0001), with NH₂ on three in four of the top Al atoms and NH₃ on the rest", "r²SCAN+rVV10": -0.66, "rev-vdW-DF2": -0.56, "optB88-vdW": -0.74, "HSE06-D3(BJ)": -0.65, "ωB97M-V": -0.73}, {"member": "Co(0001), with a full layer of H in fcc hollows", "r²SCAN+rVV10": -0.71, "rev-vdW-DF2": -0.63, "optB88-vdW": -0.78}, {"member": "Cu₂O(100) with 5.6 bridging OH per nm² (a model of copper's native oxide)", "r²SCAN+rVV10": -0.91, "rev-vdW-DF2": -0.76, "optB88-vdW": -0.91, "HSE06-D3(BJ)": -0.97}, {"member": "GaN(0001), with OH on three in four of the top Ga atoms and H₂O on the rest", "r²SCAN+rVV10": -0.75, "rev-vdW-DF2": -0.67, "optB88-vdW": -0.83, "HSE06-D3(BJ)": -0.77, "ωB97M-V": -0.72}, {"member": "Ge(100)-(2×1), with one H on each dimer atom", "note": "Our H-terminated Ge(100) is taken to keep all its H, but a dimer's loss of H₂ costs only 1.3 eV on average in r²SCAN+rVV10. So a hot face has some bare dimers, whose reactions are left out, and can outweigh those that are given.", "r²SCAN+rVV10": -0.39, "rev-vdW-DF2": -0.36, "optB88-vdW": -0.49, "HSE06-D3(BJ)": -0.5}, {"member": "Mo(110), with half a layer of O in threefold hollows (2×1)", "r²SCAN+rVV10": -1.38, "optB88-vdW": -1.35}, {"member": "Ru(0001), with a full layer of H in fcc hollows", "r²SCAN+rVV10": -0.82, "rev-vdW-DF2": -0.68, "optB88-vdW": -0.82}, {"member": "Ru(0001), with a quarter layer of O in hcp hollows (2×2)", "r²SCAN+rVV10": -1.77, "rev-vdW-DF2": -1.55, "optB88-vdW": -1.64}, {"member": "Si(100)-(2×1), with one Cl on each dimer atom", "r²SCAN+rVV10": -0.39, "rev-vdW-DF2": -0.35, "optB88-vdW": -0.5, "HSE06-D3(BJ)": -0.41}, {"member": "Si(100)-(2×1), with one H on each dimer atom", "note": "Our H-terminated Si(100) is taken to keep all its H, but a dimer's loss of H₂ costs only 2.2 eV on average in r²SCAN+rVV10. So a hot face has some bare dimers, whose reactions are left out, and can outweigh those that are given.", "r²SCAN+rVV10": -0.38, "rev-vdW-DF2": -0.38, "optB88-vdW": -0.5, "HSE06-D3(BJ)": -0.48, "ωB97M-V": -0.46}, {"member": "Si(100)-(2×1), with one NH₂ and one H on each dimer, and every NH₂ on the same side of the row", "r²SCAN+rVV10": -0.65, "rev-vdW-DF2": -0.64, "optB88-vdW": -0.76, "HSE06-D3(BJ)": -0.73, "ωB97M-V": -0.68}, {"member": "Si(100)-(2×1), with one OH and one H on each dimer, and every OH on the same side of the row", "r²SCAN+rVV10": -0.77, "rev-vdW-DF2": -0.76, "optB88-vdW": -0.87, "HSE06-D3(BJ)": -0.84, "ωB97M-V": -0.78}, {"member": "Si(110), with one H on each top Si atom", "r²SCAN+rVV10": -0.49, "rev-vdW-DF2": -0.48, "optB88-vdW": -0.61, "HSE06-D3(BJ)": -0.57, "ωB97M-V": -0.58}, {"member": "Si₀.₅Ge₀.₅(100), with OH on each dimer's Si and H on its Ge, on alternate sides of the row", "r²SCAN+rVV10": -0.76, "rev-vdW-DF2": -0.72, "optB88-vdW": -0.86, "HSE06-D3(BJ)": -0.83, "ωB97M-V": -0.79}, {"member": "Si₀.₅Ge₀.₅(100)-(2×1), with one H on each dimer atom", "note": "Our H-terminated SiGe(100) is taken to keep all its H, but a dimer's loss of H₂ costs only 1.7 eV on average in r²SCAN+rVV10. So a hot face has some bare dimers, whose reactions are left out, and can outweigh those that are given.", "r²SCAN+rVV10": -0.4, "rev-vdW-DF2": -0.39, "optB88-vdW": -0.51, "HSE06-D3(BJ)": -0.51, "ωB97M-V": -0.49}, {"member": "TiN(111), with a full layer of F in the places of the next N", "r²SCAN+rVV10": -0.57, "rev-vdW-DF2": -0.44, "optB88-vdW": -0.65}, {"member": "TiN(111), with a full layer of NH in the places of the next N", "r²SCAN+rVV10": -0.6, "rev-vdW-DF2": -0.5, "optB88-vdW": -0.66}, {"member": "TiN(111), with a full layer of O in the places of the next N, and H on one O in three", "note": "Our oxidised TiN ends in a closed, ordered layer, in which each O is bonded to three Ti, with no terminal OH or open Ti. In r²SCAN+rVV10 at 250 °C, eight inhibitors reacted 3 to 26 decades more slowly on it than on our amorphous TiO₂, so a real, disordered oxide on TiN may be far more reactive.", "r²SCAN+rVV10": -0.91, "rev-vdW-DF2": -0.86, "optB88-vdW": -1.03}, {"member": "W(110), with half a layer of O in threefold hollows (2×1)", "r²SCAN+rVV10": -1.35}, {"member": "a disordered RuO₂ layer on Ru(0001), with 3.8 OH per nm² (a model of ruthenium's native oxide)", "r²SCAN+rVV10": -1.9, "rev-vdW-DF2": -1.52, "optB88-vdW": -1.77}, {"member": "amorphous Al₂O₃ with 7.2 F per nm²", "note": "The face has rearranged under the bound molecule, in that 1 of its Al–F bonds parted. The binding includes that, and no barrier to it was searched for.", "r²SCAN+rVV10": -2.01, "rev-vdW-DF2": -1.87, "optB88-vdW": -2.09, "HSE06-D3(BJ)": -2.12, "ωB97M-V": -2.11}, {"member": "amorphous Al₂O₃ with 7.2 OH per nm²", "r²SCAN+rVV10": -1.44, "optB88-vdW": -1.52, "HSE06-D3(BJ)": -1.51, "ωB97M-V": -1.55}, {"member": "amorphous HfO₂ with 6.7 OH per nm²", "r²SCAN+rVV10": -1.4, "optB88-vdW": -1.42, "HSE06-D3(BJ)": -1.54, "ωB97M-V": -1.5}, {"member": "amorphous MoO₃ with 4.1 OH per nm² (a model of molybdenum's native oxide)", "note": "In r²SCAN+rVV10 both the bound molecule and the face have gained spin, so an electron has probably moved between them, and the binding includes that. The bound molecule is an ion, with a Bader charge of +0.9 e and no bond to the face. D3's coefficients for Mo switch near these structures, by a step of about 0.18 eV for each such atom, so HSE06-D3(BJ)'s values are less sure.", "r²SCAN+rVV10": -1.13, "rev-vdW-DF2": -0.85, "optB88-vdW": -1.13, "HSE06-D3(BJ)": -1.36}, {"member": "amorphous SiO₂ with 4.1 F per nm²", "r²SCAN+rVV10": -0.7, "rev-vdW-DF2": -0.59, "optB88-vdW": -0.88, "HSE06-D3(BJ)": -0.79, "ωB97M-V": -0.77}, {"member": "amorphous SiO₂ with 4.1 OH per nm²", "r²SCAN+rVV10": -1.13, "rev-vdW-DF2": -1.03, "optB88-vdW": -1.3, "HSE06-D3(BJ)": -1.16, "ωB97M-V": -1.17}, {"member": "amorphous SiO₂ with 4.1 Si–CH₃ per nm²", "r²SCAN+rVV10": -0.83, "rev-vdW-DF2": -0.76, "optB88-vdW": -1.04, "HSE06-D3(BJ)": -0.93, "ωB97M-V": -0.92}, {"member": "amorphous Si₂N₂O with 1.7 NH₂, 3.4 OH and 3.4 NH per nm²", "r²SCAN+rVV10": -0.84, "rev-vdW-DF2": -0.75, "optB88-vdW": -0.92, "HSE06-D3(BJ)": -0.91, "ωB97M-V": -0.84}, {"member": "amorphous Si₃N₄ with 4.3 F and 4.3 NH per nm²", "r²SCAN+rVV10": -0.92, "rev-vdW-DF2": -0.84, "optB88-vdW": -0.98, "HSE06-D3(BJ)": -1.01, "ωB97M-V": -0.98}, {"member": "amorphous Si₃N₄ with 4.3 NH₂ and 4.3 NH per nm²", "r²SCAN+rVV10": -0.89, "rev-vdW-DF2": -0.82, "optB88-vdW": -0.97, "HSE06-D3(BJ)": -0.98, "ωB97M-V": -0.91}, {"member": "amorphous Ta₂O₅ with 4.7 OH per nm²", "rev-vdW-DF2": -1.35, "optB88-vdW": -1.59, "ωB97M-V": -1.59}, {"member": "amorphous TiO₂ with 4.1 OH per nm²", "r²SCAN+rVV10": -1.3, "rev-vdW-DF2": -1.12, "optB88-vdW": -1.36, "HSE06-D3(BJ)": -1.45, "ωB97M-V": -1.37}, {"member": "amorphous WO₃ with 4.1 OH per nm² (a model of tungsten's native oxide)", "note": "D3's coefficients for W switch near these structures, by a step of about 0.13 eV for each such atom, so HSE06-D3(BJ)'s values are less sure.", "r²SCAN+rVV10": -1.09, "rev-vdW-DF2": -0.98, "HSE06-D3(BJ)": -1.11, "ωB97M-V": -1.07}, {"member": "bare C54-TiSi₂(001)", "note": "The face has rearranged under the bound molecule, in that 3 of its Si–Si and 2 of its Ti–Si bonds parted. The binding includes that, and no barrier to it was searched for.", "r²SCAN+rVV10": -1.75, "rev-vdW-DF2": -1.53, "optB88-vdW": -1.71}, {"member": "bare Co(0001)", "r²SCAN+rVV10": -2.09, "rev-vdW-DF2": -1.81}, {"member": "bare CoSi₂(111), ending in a Si–Co–Si trilayer", "r²SCAN+rVV10": -1.3, "rev-vdW-DF2": -1.04, "optB88-vdW": -1.08}, {"member": "bare Cu(100)", "r²SCAN+rVV10": -1.43, "rev-vdW-DF2": -0.93, "optB88-vdW": -0.91}, {"member": "bare Cu(110)", "r²SCAN+rVV10": -1.7, "optB88-vdW": -1.23}, {"member": "bare Cu(111)", "rev-vdW-DF2": -0.86, "optB88-vdW": -0.96}, {"member": "bare Ir(111)", "r²SCAN+rVV10": -2.91, "rev-vdW-DF2": -2.41, "optB88-vdW": -2.13}, {"member": "bare Mo(110)", "r²SCAN+rVV10": -3.47, "rev-vdW-DF2": -3.16, "optB88-vdW": -2.94}, {"member": "bare NiAl(110)", "r²SCAN+rVV10": -1.09, "rev-vdW-DF2": -0.98, "optB88-vdW": -1.07}, {"member": "bare NiSi(010), in the setting Pnma, whose b is the shortest axis", "r²SCAN+rVV10": -2.29, "rev-vdW-DF2": -1.93, "optB88-vdW": -1.82}, {"member": "bare Pt(111)", "r²SCAN+rVV10": -2.67, "rev-vdW-DF2": -2.17, "optB88-vdW": -2.0}, {"member": "bare Rh(111)", "r²SCAN+rVV10": -3.25, "rev-vdW-DF2": -2.84, "optB88-vdW": -2.62}, {"member": "bare Ru(0001)", "r²SCAN+rVV10": -3.48, "rev-vdW-DF2": -3.03, "optB88-vdW": -2.75}, {"member": "bare Ru(10-10)", "r²SCAN+rVV10": -3.16, "rev-vdW-DF2": -2.88, "optB88-vdW": -2.62}, {"member": "bare RuO₂(110)", "r²SCAN+rVV10": -2.5, "rev-vdW-DF2": -2.31, "optB88-vdW": -2.47}, {"member": "bare Ta(110)", "r²SCAN+rVV10": -3.91, "rev-vdW-DF2": -3.15, "optB88-vdW": -2.86}, {"member": "bare TiN(100)", "r²SCAN+rVV10": -1.35, "rev-vdW-DF2": -1.16}, {"member": "bare W(110)", "r²SCAN+rVV10": -3.68, "rev-vdW-DF2": -3.2, "optB88-vdW": -2.91}, {"member": "bare WC(0001), ending in W", "r²SCAN+rVV10": -3.31, "rev-vdW-DF2": -3.13, "optB88-vdW": -2.92}, {"member": "bare amorphous Al₂O₃", "r²SCAN+rVV10": -1.79, "optB88-vdW": -1.82, "HSE06-D3(BJ)": -1.87, "ωB97M-V": -1.88}, {"member": "bare amorphous HfO₂", "r²SCAN+rVV10": -2.13, "rev-vdW-DF2": -1.85, "optB88-vdW": -2.08, "HSE06-D3(BJ)": -2.3, "ωB97M-V": -2.27}, {"member": "bare cubic TaN(100), distorted", "note": "Our TaN(100) has only three planes, which may be too few. ", "r²SCAN+rVV10": -2.37, "rev-vdW-DF2": -2.13, "optB88-vdW": -2.14}, {"member": "bare tetragonal W₂N(001), of the β-Mo₂N type", "r²SCAN+rVV10": -3.53, "rev-vdW-DF2": -3.05, "optB88-vdW": -2.98}, {"member": "bare β-Mo₂N(001)", "r²SCAN+rVV10": -2.68, "rev-vdW-DF2": -2.35, "optB88-vdW": -2.31}, {"member": "chlorinated monoclinic HfO₂(-111), with 2.3 terminal Cl and 6.9 bridging Cl per nm²", "r²SCAN+rVV10": -0.66, "rev-vdW-DF2": -0.6, "optB88-vdW": -0.76, "HSE06-D3(BJ)": -0.76, "ωB97M-V": -0.73}, {"member": "dried amorphous SiO₂, with strained, exposed Si and 1.4 free OH per nm²", "rev-vdW-DF2": -1.64, "optB88-vdW": -1.87, "HSE06-D3(BJ)": -1.85, "ωB97M-V": -1.86}, {"member": "hydroxylated hexagonal La₂O₃(0001), with 10.0 OH per nm²", "note": "The face has rearranged under the bound molecule, in that 2 of its La–O bonds parted. The binding includes that, and no barrier to it was searched for.", "r²SCAN+rVV10": -1.12, "rev-vdW-DF2": -0.91, "optB88-vdW": -1.11, "HSE06-D3(BJ)": -1.3, "ωB97M-V": -1.14}, {"member": "hydroxylated monoclinic HfO₂(-111), with 2.3 terminal OH and 2.3 bridging OH per nm²", "r²SCAN+rVV10": -1.69, "rev-vdW-DF2": -1.47, "optB88-vdW": -1.66, "HSE06-D3(BJ)": -1.76, "ωB97M-V": -1.82}, {"member": "hydroxylated monoclinic ZrO₂(-111), with 4.5 bridging OH per nm²", "note": "The face has rearranged under the bound molecule, in that 1 of its Zr–O bonds parted. The binding includes that, and no barrier to it was searched for.", "r²SCAN+rVV10": -1.61, "rev-vdW-DF2": -1.47, "optB88-vdW": -1.65, "HSE06-D3(BJ)": -1.82, "ωB97M-V": -1.69}, {"member": "hydroxylated wurtzite ZnO(0001), with 5.6 bridging OH per nm²", "note": "The face has rearranged under the bound molecule, in that 4 of its Zn–O bonds parted. The binding includes that, and no barrier to it was searched for.", "r²SCAN+rVV10": -1.69, "rev-vdW-DF2": -1.34, "optB88-vdW": -1.56, "HSE06-D3(BJ)": -1.7, "ωB97M-V": -1.66}, {"member": "methylated amorphous SiO₂ (a model of SiOCH), with 2.8 Si–CH₃ and 1.4 OH per nm²", "r²SCAN+rVV10": -0.93, "rev-vdW-DF2": -0.91, "optB88-vdW": -1.13, "HSE06-D3(BJ)": -1.05, "ωB97M-V": -0.98}, {"member": "α-cristobalite SiO₂(101) with 4.9 Cl per nm²", "r²SCAN+rVV10": -0.42, "rev-vdW-DF2": -0.38, "optB88-vdW": -0.54, "HSE06-D3(BJ)": -0.48}, {"member": "α-cristobalite SiO₂(101) with 4.9 NH₂ per nm²", "r²SCAN+rVV10": -0.74, "rev-vdW-DF2": -0.65, "optB88-vdW": -0.82, "HSE06-D3(BJ)": -0.78, "ωB97M-V": -0.75}, {"member": "α-cristobalite SiO₂(101) with 4.9 OCH₃ per nm²", "r²SCAN+rVV10": -0.64, "rev-vdW-DF2": -0.56, "optB88-vdW": -0.74, "HSE06-D3(BJ)": -0.65, "ωB97M-V": -0.65}, {"member": "α-cristobalite SiO₂(101) with 4.9 Si–H per nm²", "r²SCAN+rVV10": -0.46, "rev-vdW-DF2": -0.42, "optB88-vdW": -0.58, "HSE06-D3(BJ)": -0.55, "ωB97M-V": -0.51}, {"member": "α-cristobalite SiO₂(101) with 4.9 single silanols per nm²", "r²SCAN+rVV10": -0.85, "rev-vdW-DF2": -0.77, "optB88-vdW": -0.93, "HSE06-D3(BJ)": -0.91, "ωB97M-V": -0.86}, {"member": "β-Si₃N₄(0001) with 6.0 Cl and 6.0 NH per nm²", "r²SCAN+rVV10": -0.41, "rev-vdW-DF2": -0.36, "optB88-vdW": -0.51, "HSE06-D3(BJ)": -0.46, "ωB97M-V": -0.46}, {"member": "β-Si₃N₄(0001) with 6.0 OH and 6.0 NH per nm²", "r²SCAN+rVV10": -0.78, "rev-vdW-DF2": -0.7, "optB88-vdW": -0.86, "HSE06-D3(BJ)": -0.83, "ωB97M-V": -0.8}, {"member": "β-Si₃N₄(0001) with 6.0 Si–H and 6.0 NH per nm²", "r²SCAN+rVV10": -0.63, "rev-vdW-DF2": -0.6, "optB88-vdW": -0.75, "HSE06-D3(BJ)": -0.75, "ωB97M-V": -0.71}, {"member": "θ-TaN(0001), with a full layer of NH in the places of the next N", "r²SCAN+rVV10": -0.62, "rev-vdW-DF2": -0.5, "optB88-vdW": -0.66}]}, {"quantity": "the energy of the fastest reaction's top, from the reactants, in eV", "methods_and_checks": ["Plane-wave PAW DFT on slabs in the DFT code. Learned potentials proposed the structures, r²SCAN+rVV10 converged them, and any other method is a single point on those. Energies have no zero-point terms. The fastest of the searched reactions is taken for each member, by transition-state theory at 250 °C and 10 Pa, so its sort can change along the series. No rate can exceed the gas's collisions with a site. A star marks what is bound to the surface, and an amorphous face is one small patch, whose sites may not be typical. A product can fall back until its by-product leaves, or until a further step uses it up, which is assumed to take a second. An H atom that splits off an arriving molecule on a metal is assumed not to return. This method's transition states missed our check against measurements: r²SCAN+rVV10 put 18 of 19, mostly of small molecules on silicon and metals, lower against the gas than experiments do, and was off by 0.38 eV on average (76% of their mean size, or 3.7 decades in a rate at 250 °C), and rev-vdW-DF2 by 0.30 eV (59%). A second check judged r²SCAN+rVV10's mean errors by pass marks that we fixed beforehand. Its measurements are mostly of small molecules, and its desorptions mostly of weakly bound ones, near 200 K. The 55 free-energy barriers to desorption from metals were 22% off, mostly too high, which passes, but is no better than guessing one value for all (rev-vdW-DF2 was 30% off, mostly too low, and misses). Without Au and Ag r²SCAN+rVV10's error is 32%, which would miss. The 31 on bare oxides and graphite were 18% off, which passes (rev-vdW-DF2 was 29% off, and misses). The 20 prefactors of desorption were 1.5 decades off, mostly too high, which only just passes, but is no better than guessing one value for all. The 16 free-energy barriers to a first reaction on metals were 26% off, mostly too low, which misses (rev-vdW-DF2 was 26% off, mostly too low, and misses). The 14 free-energy barriers to a layer's decomposition on metals were 51% off, mostly too high, which misses, and is no better than guessing one value for all (rev-vdW-DF2 was 50% off, and misses). The worst was four times too high, in a perfect layer that left its fragments no free site, and 3 more layers gave no value. The 10 chances that a precursor reacts at a collision were 4.2 decades off, too high in 8, which misses, and is no better than guessing one value for all (rev-vdW-DF2 was 4.0 decades off, too high in 8, and misses). About half of those references are our estimates from the dose that saturates a face, whereas the calculation is for its best site. The 12 chances that H₂ or CH₄ reacts at a collision with a metal were 1.6 decades off, too high in 12, which passes (rev-vdW-DF2 was 1.0 decades off, too high in 10, and passes). The 43 full layers' densities were 27% off, which misses. On metals the outcome was right for 42 of 43 molecules that react on heating, and 18 of 27 that leave whole, which misses. Another 5 of its slowest cases hadn't ended. No rate was checked for a precursor of Mo, Ru or Hf, on a native oxide, or for any precursor on a layer. These are calculated steps on ideal slabs, and no forecast of whether or where a film grows, even where the methods agree. A rule that we built on such steps called 22 of 50 published cases of selective deposition rightly (44%), where always saying “no selectivity” gets 25."], "members": [{"member": "4H-SiC(0001), with one H on each top Si atom", "note": "Si–H* + aniline → Si–NHPh* + H₂.", "r²SCAN+rVV10": 1.59, "rev-vdW-DF2": 1.59, "optB88-vdW": 1.57, "HSE06-D3(BJ)": 1.38}, {"member": "4H-SiC(0001), with one OH on each top Si atom", "note": "OH* + aniline → NHPh* + H₂O. A stretch of its way has no located saddle, and a higher one may lie there. Its top has no imaginary vibration among the atoms that were moved, so it's very flat, or needs more of the face to move. ", "r²SCAN+rVV10": 2.68, "rev-vdW-DF2": 2.64, "optB88-vdW": 2.63, "HSE06-D3(BJ)": 2.56, "ωB97M-V": 2.73}, {"member": "AlN(0001), with NH₂ on three in four of the top Al atoms and NH₃ on the rest", "note": "NH₂* + aniline → NHPh* + NH₃. A stretch of its way has no located saddle, and a higher one may lie there. Its saddle is very loose, or another motion's. ", "r²SCAN+rVV10": 1.25, "optB88-vdW": 1.02, "HSE06-D3(BJ)": 1.27, "ωB97M-V": 1.14}, {"member": "Co(0001), with a full layer of H in fcc hollows", "note": "aniline → NHPh* + H*, by N–H scission.", "r²SCAN+rVV10": 1.4, "rev-vdW-DF2": 1.44, "optB88-vdW": 1.4}, {"member": "Cu₂O(100) with 5.6 bridging OH per nm² (a model of copper's native oxide)", "note": "OH* + aniline → NHPh* + H₂O.", "r²SCAN+rVV10": -0.27, "rev-vdW-DF2": -0.1, "optB88-vdW": -0.21, "HSE06-D3(BJ)": -0.13}, {"member": "GaN(0001), with OH on three in four of the top Ga atoms and H₂O on the rest", "note": "OH* + aniline → NHPh* + H₂O.", "r²SCAN+rVV10": 0.35, "rev-vdW-DF2": 0.52, "optB88-vdW": 0.44, "HSE06-D3(BJ)": 0.34, "ωB97M-V": 0.54}, {"member": "Ge(100)-(2×1), with one H on each dimer atom", "note": "aniline → NHPh* + H*, by N–H scission. Our H-terminated Ge(100) is taken to keep all its H, but a dimer's loss of H₂ costs only 1.3 eV on average in r²SCAN+rVV10. So a hot face has some bare dimers, whose reactions are left out, and can outweigh those that are given.", "r²SCAN+rVV10": 0.7, "rev-vdW-DF2": 0.61, "optB88-vdW": 0.49, "HSE06-D3(BJ)": 0.62, "ωB97M-V": 0.74}, {"member": "Mo(110), with half a layer of O in threefold hollows (2×1)", "note": "aniline → NHPh* + H*, by N–H scission, on the face's metal atoms. Another reaction is quicker, but mostly turns back (aniline → NHPh* + H*, by N–H scission, with the H going to the face's O).", "r²SCAN+rVV10": -0.24, "rev-vdW-DF2": -0.12}, {"member": "Ru(0001), with a full layer of H in fcc hollows", "note": "aniline → NHPh* + H*, by N–H scission.", "r²SCAN+rVV10": 1.21, "rev-vdW-DF2": 1.27, "optB88-vdW": 1.23}, {"member": "Ru(0001), with a quarter layer of O in hcp hollows (2×2)", "note": "aniline → C₆H₆N* + H*, by C–H scission, on the face's metal atoms.", "r²SCAN+rVV10": -0.71, "optB88-vdW": -0.43}, {"member": "Si(100)-(2×1), with one Cl on each dimer atom", "note": "Cl* + aniline → NHPh* + HCl. Its saddle is very loose, or another motion's.", "r²SCAN+rVV10": 0.46, "rev-vdW-DF2": 0.49, "optB88-vdW": 0.34, "HSE06-D3(BJ)": 0.43}, {"member": "Si(100)-(2×1), with one H on each dimer atom", "note": "aniline → NHPh* + H*, by N–H scission, opening one of the face's Si–Si bonds. One of its bonds parts where no saddle was located, so its saddle is that of another stage. Our H-terminated Si(100) is taken to keep all its H, but a dimer's loss of H₂ costs only 2.2 eV on average in r²SCAN+rVV10. So a hot face has some bare dimers, whose reactions are left out, and can outweigh those that are given.", "r²SCAN+rVV10": 0.71, "rev-vdW-DF2": 0.65, "optB88-vdW": 0.54, "HSE06-D3(BJ)": 0.54, "ωB97M-V": 0.59}, {"member": "Si(100)-(2×1), with one NH₂ and one H on each dimer, and every NH₂ on the same side of the row", "note": "aniline → NHPh* + H*, by N–H scission, opening one of the face's Si–Si bonds. One of its bonds parts where no saddle was located, so its saddle is that of another stage.", "r²SCAN+rVV10": 0.57, "rev-vdW-DF2": 0.54, "optB88-vdW": 0.45, "HSE06-D3(BJ)": 0.45, "ωB97M-V": 0.54}, {"member": "Si(100)-(2×1), with one OH and one H on each dimer, and every OH on the same side of the row", "note": "aniline → NHPh* + H*, by N–H scission, opening one of the face's Si–Si bonds. One of its bonds parts where no saddle was located, so its saddle is that of another stage.", "r²SCAN+rVV10": 0.51, "rev-vdW-DF2": 0.51, "optB88-vdW": 0.4, "HSE06-D3(BJ)": 0.4, "ωB97M-V": 0.4}, {"member": "Si(110), with one H on each top Si atom", "note": "aniline → NHPh* + H*, by N–H scission, opening one of the face's Si–Si bonds.", "r²SCAN+rVV10": 1.1, "rev-vdW-DF2": 1.03, "optB88-vdW": 0.94, "HSE06-D3(BJ)": 1.01, "ωB97M-V": 1.12}, {"member": "Si₀.₅Ge₀.₅(100), with OH on each dimer's Si and H on its Ge, on alternate sides of the row", "note": "aniline → NHPh* + H*, by N–H scission, opening one of the face's Si–Ge bonds. A stretch of its way has no located saddle, and a higher one may lie there.", "r²SCAN+rVV10": 0.19, "rev-vdW-DF2": 0.19, "optB88-vdW": 0.06, "HSE06-D3(BJ)": 0.12, "ωB97M-V": 0.11}, {"member": "Si₀.₅Ge₀.₅(100)-(2×1), with one H on each dimer atom", "note": "aniline → NHPh* + H*, by N–H scission, opening one of the face's Si–Ge bonds. Our H-terminated SiGe(100) is taken to keep all its H, but a dimer's loss of H₂ costs only 1.7 eV on average in r²SCAN+rVV10. So a hot face has some bare dimers, whose reactions are left out, and can outweigh those that are given.", "r²SCAN+rVV10": 0.5, "rev-vdW-DF2": 0.45, "optB88-vdW": 0.33, "HSE06-D3(BJ)": 0.39, "ωB97M-V": 0.43}, {"member": "TiN(111), with a full layer of F in the places of the next N", "note": "F* + aniline → NHPh* + HF.", "rev-vdW-DF2": 1.96, "optB88-vdW": 1.83}, {"member": "TiN(111), with a full layer of O in the places of the next N, and H on one O in three", "note": "OH* + aniline → NHPh* + H₂O. Our oxidised TiN ends in a closed, ordered layer, in which each O is bonded to three Ti, with no terminal OH or open Ti. In r²SCAN+rVV10 at 250 °C, eight inhibitors reacted 3 to 26 decades more slowly on it than on our amorphous TiO₂, so a real, disordered oxide on TiN may be far more reactive.", "r²SCAN+rVV10": 2.43, "rev-vdW-DF2": 2.48, "optB88-vdW": 2.36}, {"member": "W(110), with half a layer of O in threefold hollows (2×1)", "note": "aniline → C₆H₆N* + H*, by C–H scission, on the face's metal atoms. Another reaction is quicker, but mostly turns back (aniline → NHPh* + H*, by N–H scission, with the H going to the face's O).", "r²SCAN+rVV10": -0.3}, {"member": "a disordered RuO₂ layer on Ru(0001), with 3.8 OH per nm² (a model of ruthenium's native oxide)", "note": "OH* + aniline → NHPh* + H₂O. The path rises to its products with no saddle."}, {"member": "amorphous Al₂O₃ with 7.2 F per nm²", "note": "F* + aniline → NHPh* + HF. In r²SCAN+rVV10 its products lie 0.42 eV above that top, which can matter more to its rate. Another reaction is quicker, but mostly turns back (aniline → NHPh* + H*, by N–H scission). The face has rearranged under the bound molecule, in that 1 of its Al–F bonds parted. The binding includes that, and no barrier to it was searched for.", "r²SCAN+rVV10": 0.26, "rev-vdW-DF2": 0.36, "optB88-vdW": 0.2, "HSE06-D3(BJ)": 0.13, "ωB97M-V": 0.23}, {"member": "amorphous Al₂O₃ with 7.2 OH per nm²", "note": "OH* + aniline → NHPh* + H₂O. Another reaction is quicker, but mostly turns back (aniline → NHPh* + H*, by N–H scission).", "r²SCAN+rVV10": 0.12, "rev-vdW-DF2": 0.23, "optB88-vdW": 0.08, "HSE06-D3(BJ)": 0.09, "ωB97M-V": 0.2}, {"member": "amorphous HfO₂ with 6.7 OH per nm²", "note": "OH* + aniline → NHPh* + H₂O. In r²SCAN+rVV10 its products lie 0.61 eV above that top, which can matter more to its rate.", "r²SCAN+rVV10": -0.33, "rev-vdW-DF2": -0.18, "optB88-vdW": -0.34, "HSE06-D3(BJ)": -0.45, "ωB97M-V": -0.29}, {"member": "amorphous MoO₃ with 4.1 OH per nm² (a model of molybdenum's native oxide)", "note": "aniline → C₆H₇N(H)*, with what it took from the face in brackets. A path with no barrier was found. In r²SCAN+rVV10 both the bound molecule and the face have gained spin, so an electron has probably moved between them, and the binding includes that. The bound molecule is an ion, with a Bader charge of +0.9 e and no bond to the face. D3's coefficients for Mo switch near these structures, by a step of about 0.18 eV for each such atom, so HSE06-D3(BJ)'s values are less sure."}, {"member": "amorphous SiO₂ with 4.1 F per nm²", "note": "F* + aniline → NHPh* + HF.", "r²SCAN+rVV10": 0.71, "rev-vdW-DF2": 0.76, "optB88-vdW": 0.66, "HSE06-D3(BJ)": 0.71, "ωB97M-V": 0.73}, {"member": "amorphous SiO₂ with 4.1 OH per nm²", "note": "OH* + aniline → NHPh* + H₂O. Its top is a saddle that a separate search of ours found, and wasn't converged again here.", "r²SCAN+rVV10": 0.53, "rev-vdW-DF2": 0.51, "optB88-vdW": 0.38, "HSE06-D3(BJ)": 0.51, "ωB97M-V": 0.64}, {"member": "amorphous SiO₂ with 4.1 Si–CH₃ per nm²", "note": "aniline → NHPh* + H*, by N–H scission, opening one of the face's Si–O bonds. One of its bonds parts where no saddle was located, so its saddle is that of another stage.", "r²SCAN+rVV10": 0.45, "rev-vdW-DF2": 0.52, "optB88-vdW": 0.34, "HSE06-D3(BJ)": 0.31, "ωB97M-V": 0.41}, {"member": "amorphous Si₂N₂O with 1.7 NH₂, 3.4 OH and 3.4 NH per nm²", "note": "NH₂* + aniline → NHPh* + NH₃. Another proposed path, which might be lower, came to nothing in DFT.", "r²SCAN+rVV10": 0.76, "rev-vdW-DF2": 0.82, "optB88-vdW": 0.72, "HSE06-D3(BJ)": 0.75, "ωB97M-V": 0.82}, {"member": "amorphous Si₃N₄ with 4.3 F and 4.3 NH per nm²", "note": "aniline → NHPh* + H*, by N–H scission, opening one of the face's Si–N bonds.", "r²SCAN+rVV10": 0.21, "rev-vdW-DF2": 0.22, "optB88-vdW": 0.13, "ωB97M-V": 0.19}, {"member": "amorphous Si₃N₄ with 4.3 NH₂ and 4.3 NH per nm²", "note": "aniline → NHPh* + H*, by N–H scission, opening one of the face's Si–N bonds.", "r²SCAN+rVV10": 0.69, "rev-vdW-DF2": 0.71, "optB88-vdW": 0.62, "HSE06-D3(BJ)": 0.61, "ωB97M-V": 0.8}, {"member": "amorphous Ta₂O₅ with 4.7 OH per nm²", "note": "OH* + aniline → NHPh* + H₂O. In r²SCAN+rVV10 its products lie 0.35 eV above that top, which can matter more to its rate.", "r²SCAN+rVV10": -0.13, "rev-vdW-DF2": -0.02, "optB88-vdW": -0.18, "HSE06-D3(BJ)": -0.17, "ωB97M-V": -0.08}, {"member": "amorphous TiO₂ with 4.1 OH per nm²", "note": "OH* + aniline → NHPh* + H₂O. In r²SCAN+rVV10 its products lie 0.26 eV above that top, which can matter more to its rate.", "r²SCAN+rVV10": -0.2, "rev-vdW-DF2": -0.07, "optB88-vdW": -0.25, "HSE06-D3(BJ)": -0.37, "ωB97M-V": -0.09}, {"member": "amorphous WO₃ with 4.1 OH per nm² (a model of tungsten's native oxide)", "note": "aniline → C₆H₇N(H)*, with what it took from the face in brackets. A path with no barrier was found. D3's coefficients for W switch near these structures, by a step of about 0.13 eV for each such atom, so HSE06-D3(BJ)'s values are less sure."}, {"member": "bare C54-TiSi₂(001)", "note": "aniline → NHPh* + H*, by N–H scission, with further changes of bonds. Bonds other than its own changed too, and the energies include that. The face has rearranged under the bound molecule, in that 3 of its Si–Si and 2 of its Ti–Si bonds parted. The binding includes that, and no barrier to it was searched for.", "r²SCAN+rVV10": -0.71, "rev-vdW-DF2": -0.56, "optB88-vdW": -0.7}, {"member": "bare Co(0001)", "note": "aniline → NHPh* + H*, by N–H scission.", "r²SCAN+rVV10": -1.19, "rev-vdW-DF2": -0.98, "optB88-vdW": -0.77}, {"member": "bare CoSi₂(111), ending in a Si–Co–Si trilayer", "note": "aniline → C₆H₆N* + H*, by C–H scission.", "r²SCAN+rVV10": -0.49, "rev-vdW-DF2": -0.13, "optB88-vdW": -0.01}, {"member": "bare Cu(100)", "note": "aniline → NHPh* + H*, by N–H scission.", "r²SCAN+rVV10": -0.23, "rev-vdW-DF2": 0.25, "optB88-vdW": 0.3}, {"member": "bare Cu(110)", "note": "aniline → NHPh* + H*, by N–H scission.", "r²SCAN+rVV10": -0.48, "rev-vdW-DF2": 0.03, "optB88-vdW": 0.1}, {"member": "bare Cu(111)", "note": "aniline → NHPh* + H*, by N–H scission.", "r²SCAN+rVV10": 0.07, "rev-vdW-DF2": 0.54, "optB88-vdW": 0.6}, {"member": "bare Ir(111)", "note": "aniline → NHPh* + H*, by N–H scission.", "r²SCAN+rVV10": -1.86, "rev-vdW-DF2": -1.43, "optB88-vdW": -1.13}, {"member": "bare Mo(110)", "note": "aniline → NHPh* + H*, by N–H scission.", "r²SCAN+rVV10": -2.55, "rev-vdW-DF2": -2.26, "optB88-vdW": -2.02}, {"member": "bare NiAl(110)", "note": "aniline → NHPh* + H*, by N–H scission.", "r²SCAN+rVV10": -0.02, "rev-vdW-DF2": 0.05, "optB88-vdW": -0.01}, {"member": "bare NiSi(010), in the setting Pnma, whose b is the shortest axis", "note": "aniline → NHPh* + H*, by N–H scission.", "r²SCAN+rVV10": -1.29, "rev-vdW-DF2": -0.98, "optB88-vdW": -0.88}, {"member": "bare Pt(111)", "note": "aniline → NHPh* + H*, by N–H scission.", "r²SCAN+rVV10": -1.59, "rev-vdW-DF2": -1.11, "optB88-vdW": -0.86}, {"member": "bare Rh(111)", "note": "aniline → NHPh* + H*, by N–H scission.", "r²SCAN+rVV10": -2.18, "rev-vdW-DF2": -1.77, "optB88-vdW": -1.51}, {"member": "bare Ru(0001)", "note": "aniline → NHPh* + H*, by N–H scission.", "r²SCAN+rVV10": -2.53, "rev-vdW-DF2": -2.12, "optB88-vdW": -1.8}, {"member": "bare Ru(10-10)", "note": "aniline → C₆H₆N* + H*, by C–H scission.", "r²SCAN+rVV10": -2.87, "rev-vdW-DF2": -2.6, "optB88-vdW": -2.25}, {"member": "bare RuO₂(110)", "note": "aniline → C₆H₆N* + H*, by C–H scission.", "r²SCAN+rVV10": -1.8, "rev-vdW-DF2": -1.7}, {"member": "bare Ta(110)", "note": "aniline → C₆H₆N* + H*, by C–H scission.", "r²SCAN+rVV10": -3.37, "rev-vdW-DF2": -2.66, "optB88-vdW": -2.34}, {"member": "bare TiN(100)", "note": "aniline → C₆H₆N* + H*, by C–H scission, on the face's metal atoms. Another reaction is quicker, but mostly turns back (aniline → NHPh* + H*, by N–H scission, with the H going to the face's N).", "rev-vdW-DF2": 0.42, "optB88-vdW": 0.26}, {"member": "bare W(110)", "note": "aniline → NHPh* + H*, by N–H scission.", "r²SCAN+rVV10": -2.77, "rev-vdW-DF2": -2.31, "optB88-vdW": -2.0}, {"member": "bare WC(0001), ending in W", "note": "aniline → NHPh* + H*, by N–H scission.", "r²SCAN+rVV10": -2.33, "rev-vdW-DF2": -2.21, "optB88-vdW": -1.98}, {"member": "bare amorphous Al₂O₃", "note": "aniline → NHPh* + H*, by N–H scission.", "r²SCAN+rVV10": -0.89, "rev-vdW-DF2": -0.77, "optB88-vdW": -0.83, "HSE06-D3(BJ)": -0.92, "ωB97M-V": -0.76}, {"member": "bare amorphous HfO₂", "note": "aniline → NHPh* + H*, by N–H scission.", "r²SCAN+rVV10": -1.57, "rev-vdW-DF2": -1.33, "optB88-vdW": -1.47, "HSE06-D3(BJ)": -1.64, "ωB97M-V": -1.56}, {"member": "bare cubic TaN(100), distorted", "note": "aniline → C₆H₆N* + H*, by C–H scission, on the face's metal atoms. Our TaN(100) has only three planes, which may be too few. ", "r²SCAN+rVV10": -1.07, "rev-vdW-DF2": -0.8, "optB88-vdW": -0.88}, {"member": "bare tetragonal W₂N(001), of the β-Mo₂N type", "note": "aniline → C₆H₆N* + H*, by C–H scission, on the face's metal atoms.", "r²SCAN+rVV10": -2.95, "rev-vdW-DF2": -2.48, "optB88-vdW": -2.33}, {"member": "bare β-Mo₂N(001)", "note": "aniline → C₆H₆N* + H*, by C–H scission, on the face's metal atoms.", "r²SCAN+rVV10": -2.17, "rev-vdW-DF2": -1.9}, {"member": "chlorinated monoclinic HfO₂(-111), with 2.3 terminal Cl and 6.9 bridging Cl per nm²", "note": "Cl* + aniline → NHPh* + HCl. Its saddle is very loose, or another motion's.", "r²SCAN+rVV10": 0.86, "rev-vdW-DF2": 0.91, "optB88-vdW": 0.79, "HSE06-D3(BJ)": 0.69, "ωB97M-V": 0.81}, {"member": "dried amorphous SiO₂, with strained, exposed Si and 1.4 free OH per nm²", "note": "aniline → NHPh* + H*, by N–H scission, opening one of the face's Si–O bonds. ", "r²SCAN+rVV10": -1.11, "rev-vdW-DF2": -1.04, "HSE06-D3(BJ)": -1.17, "ωB97M-V": -1.11}, {"member": "hydroxylated hexagonal La₂O₃(0001), with 10.0 OH per nm²", "note": "OH* + aniline → NHPh* + H₂O. In r²SCAN+rVV10 its products lie 1.38 eV above that top, which can matter more to its rate. The face has rearranged under the bound molecule, in that 2 of its La–O bonds parted. The binding includes that, and no barrier to it was searched for.", "r²SCAN+rVV10": -0.76, "rev-vdW-DF2": -0.57, "optB88-vdW": -0.71, "HSE06-D3(BJ)": -0.94, "ωB97M-V": -0.62}, {"member": "hydroxylated monoclinic HfO₂(-111), with 2.3 terminal OH and 2.3 bridging OH per nm²", "note": "OH* + aniline → NHPh* + H₂O. Its top has no imaginary vibration among the atoms that were moved, so it's very flat, or needs more of the face to move. In r²SCAN+rVV10 its products lie 0.71 eV above that top, which can matter more to its rate. Another reaction is quicker, but mostly turns back (aniline → NHPh* + H*, by N–H scission).", "r²SCAN+rVV10": -0.52, "rev-vdW-DF2": -0.35, "HSE06-D3(BJ)": -0.6, "ωB97M-V": -0.5}, {"member": "hydroxylated monoclinic ZrO₂(-111), with 4.5 bridging OH per nm²", "note": "OH* + aniline → NHPh* + H₂O. In r²SCAN+rVV10 its products lie 1.23 eV above that top, which can matter more to its rate. The face has rearranged under the bound molecule, in that 1 of its Zr–O bonds parted. The binding includes that, and no barrier to it was searched for.", "r²SCAN+rVV10": -1.17, "rev-vdW-DF2": -0.97, "optB88-vdW": -1.12, "HSE06-D3(BJ)": -1.37, "ωB97M-V": -1.17}, {"member": "hydroxylated wurtzite ZnO(0001), with 5.6 bridging OH per nm²", "note": "OH* + aniline → NHPh* + H₂O. The path rises to its products with no saddle. The face has rearranged under the bound molecule, in that 4 of its Zn–O bonds parted. The binding includes that, and no barrier to it was searched for."}, {"member": "methylated amorphous SiO₂ (a model of SiOCH), with 2.8 Si–CH₃ and 1.4 OH per nm²", "note": "aniline → NHPh* + H*, by N–H scission, opening one of the face's Si–O bonds.", "r²SCAN+rVV10": 0.58, "rev-vdW-DF2": 0.65, "optB88-vdW": 0.48, "HSE06-D3(BJ)": 0.43, "ωB97M-V": 0.53}, {"member": "α-cristobalite SiO₂(101) with 4.9 Cl per nm²", "note": "Cl* + aniline → NHPh* + HCl.", "r²SCAN+rVV10": 0.66, "rev-vdW-DF2": 0.72, "optB88-vdW": 0.56, "HSE06-D3(BJ)": 0.63, "ωB97M-V": 0.58}, {"member": "α-cristobalite SiO₂(101) with 4.9 NH₂ per nm²", "note": "NH₂* + aniline → NHPh* + NH₃.", "r²SCAN+rVV10": 0.82, "rev-vdW-DF2": 0.83, "optB88-vdW": 0.71, "HSE06-D3(BJ)": 0.8, "ωB97M-V": 0.97}, {"member": "α-cristobalite SiO₂(101) with 4.9 OCH₃ per nm²", "note": "OMe* + aniline → NHPh* + MeOH.", "rev-vdW-DF2": 1.4, "optB88-vdW": 1.24, "HSE06-D3(BJ)": 1.4, "ωB97M-V": 1.37}, {"member": "α-cristobalite SiO₂(101) with 4.9 Si–H per nm²", "note": "Si–H* + aniline → Si–NHPh* + H₂.", "r²SCAN+rVV10": 1.42, "rev-vdW-DF2": 1.47, "optB88-vdW": 1.37, "HSE06-D3(BJ)": 1.39, "ωB97M-V": 1.51}, {"member": "α-cristobalite SiO₂(101) with 4.9 single silanols per nm²", "note": "OH* + aniline → NHPh* + H₂O.", "r²SCAN+rVV10": 0.87, "rev-vdW-DF2": 0.88, "optB88-vdW": 0.76, "HSE06-D3(BJ)": 0.81, "ωB97M-V": 0.95}, {"member": "β-Si₃N₄(0001) with 6.0 Cl and 6.0 NH per nm²", "note": "Cl* + aniline → NHPh* + HCl.", "r²SCAN+rVV10": 1.34, "rev-vdW-DF2": 1.29, "ωB97M-V": 1.29}, {"member": "β-Si₃N₄(0001) with 6.0 OH and 6.0 NH per nm²", "note": "OH* + aniline → NHPh* + H₂O.", "r²SCAN+rVV10": 1.82, "optB88-vdW": 1.65, "HSE06-D3(BJ)": 1.81, "ωB97M-V": 1.82}, {"member": "β-Si₃N₄(0001) with 6.0 Si–H and 6.0 NH per nm²", "note": "Si–H* + aniline → Si–NHPh* + H₂. Another reaction is quicker, but mostly turns back (aniline → NHPh* + H*, by N–H scission, opening one of the face's Si–N bonds).", "r²SCAN+rVV10": 1.69, "rev-vdW-DF2": 1.68, "optB88-vdW": 1.64, "HSE06-D3(BJ)": 1.63, "ωB97M-V": 1.8}]}, {"quantity": "the fastest reaction's barrier from the bound molecule, in eV"}, {"quantity": "the fastest reaction's effective free-energy barrier G at 250 °C and 10 Pa, in eV, such that its rate for a site is (kT/h) exp(−G/kT)", "methods_and_checks": ["Plane-wave PAW DFT on slabs in the DFT code. Learned potentials proposed the structures, r²SCAN+rVV10 converged them, and any other method is a single point on those. Energies have no zero-point terms. The fastest of the searched reactions is taken for each member, by transition-state theory at 250 °C and 10 Pa, so its sort can change along the series. No rate can exceed the gas's collisions with a site. A star marks what is bound to the surface, and an amorphous face is one small patch, whose sites may not be typical. A product can fall back until its by-product leaves, or until a further step uses it up, which is assumed to take a second. An H atom that splits off an arriving molecule on a metal is assumed not to return. This method's transition states missed our check against measurements: r²SCAN+rVV10 put 18 of 19, mostly of small molecules on silicon and metals, lower against the gas than experiments do, and was off by 0.38 eV on average (76% of their mean size, or 3.7 decades in a rate at 250 °C), and rev-vdW-DF2 by 0.30 eV (59%). A second check judged r²SCAN+rVV10's mean errors by pass marks that we fixed beforehand. Its measurements are mostly of small molecules, and its desorptions mostly of weakly bound ones, near 200 K. The 55 free-energy barriers to desorption from metals were 22% off, mostly too high, which passes, but is no better than guessing one value for all (rev-vdW-DF2 was 30% off, mostly too low, and misses). Without Au and Ag r²SCAN+rVV10's error is 32%, which would miss. The 31 on bare oxides and graphite were 18% off, which passes (rev-vdW-DF2 was 29% off, and misses). The 20 prefactors of desorption were 1.5 decades off, mostly too high, which only just passes, but is no better than guessing one value for all. The 16 free-energy barriers to a first reaction on metals were 26% off, mostly too low, which misses (rev-vdW-DF2 was 26% off, mostly too low, and misses). The 14 free-energy barriers to a layer's decomposition on metals were 51% off, mostly too high, which misses, and is no better than guessing one value for all (rev-vdW-DF2 was 50% off, and misses). The worst was four times too high, in a perfect layer that left its fragments no free site, and 3 more layers gave no value. The 10 chances that a precursor reacts at a collision were 4.2 decades off, too high in 8, which misses, and is no better than guessing one value for all (rev-vdW-DF2 was 4.0 decades off, too high in 8, and misses). About half of those references are our estimates from the dose that saturates a face, whereas the calculation is for its best site. The 12 chances that H₂ or CH₄ reacts at a collision with a metal were 1.6 decades off, too high in 12, which passes (rev-vdW-DF2 was 1.0 decades off, too high in 10, and passes). The 43 full layers' densities were 27% off, which misses. On metals the outcome was right for 42 of 43 molecules that react on heating, and 18 of 27 that leave whole, which misses. Another 5 of its slowest cases hadn't ended. No rate was checked for a precursor of Mo, Ru or Hf, on a native oxide, or for any precursor on a layer. These are calculated steps on ideal slabs, and no forecast of whether or where a film grows, even where the methods agree. A rule that we built on such steps called 22 of 50 published cases of selective deposition rightly (44%), where always saying “no selectivity” gets 25."], "members": [{"member": "4H-SiC(0001), with one H on each top Si atom", "note": "Si–H* + aniline → Si–NHPh* + H₂. In r²SCAN+rVV10 that rate is 10^-16.1 s⁻¹.", "r²SCAN+rVV10": 3.02, "rev-vdW-DF2": 3.02, "optB88-vdW": 3.0, "HSE06-D3(BJ)": 2.81, "ωB97M-V": 3.05}, {"member": "4H-SiC(0001), with one OH on each top Si atom", "note": "OH* + aniline → NHPh* + H₂O. A stretch of its way has no located saddle, and a higher one may lie there. Its top has no imaginary vibration among the atoms that were moved, so it's very flat, or needs more of the face to move. In r²SCAN+rVV10 that rate is 10^-27.3 s⁻¹.", "rev-vdW-DF2": 4.15, "optB88-vdW": 4.14, "HSE06-D3(BJ)": 4.07, "ωB97M-V": 4.24}, {"member": "AlN(0001), with NH₂ on three in four of the top Al atoms and NH₃ on the rest", "note": "NH₂* + aniline → NHPh* + NH₃. A stretch of its way has no located saddle, and a higher one may lie there. Its saddle is very loose, or another motion's. In r²SCAN+rVV10 that rate is 10^-13.4 s⁻¹.", "r²SCAN+rVV10": 2.75, "rev-vdW-DF2": 2.67, "optB88-vdW": 2.51, "HSE06-D3(BJ)": 2.76, "ωB97M-V": 2.64}, {"member": "Co(0001), with a full layer of H in fcc hollows", "note": "aniline → NHPh* + H*, by N–H scission. In r²SCAN+rVV10 that rate is 10^-12.7 s⁻¹. By r²SCAN+rVV10 at 250 °C its H could return within a second, so its rate holds only if that H is carried off.", "r²SCAN+rVV10": 2.67, "rev-vdW-DF2": 2.7, "optB88-vdW": 2.66}, {"member": "Cu₂O(100) with 5.6 bridging OH per nm² (a model of copper's native oxide)", "note": "OH* + aniline → NHPh* + H₂O. In r²SCAN+rVV10 that rate is 10^1.9 s⁻¹.", "r²SCAN+rVV10": 1.15, "optB88-vdW": 1.21, "HSE06-D3(BJ)": 1.29}, {"member": "GaN(0001), with OH on three in four of the top Ga atoms and H₂O on the rest", "note": "OH* + aniline → NHPh* + H₂O. In r²SCAN+rVV10 that rate is 10^-6.4 s⁻¹.", "r²SCAN+rVV10": 2.02, "rev-vdW-DF2": 2.19, "optB88-vdW": 2.11, "HSE06-D3(BJ)": 2.01, "ωB97M-V": 2.21}, {"member": "Ge(100)-(2×1), with one H on each dimer atom", "note": "aniline → NHPh* + H*, by N–H scission. No value is given, since a reaction is crossed far faster than any lasts, so that the rate would rest on what happens next. Our H-terminated Ge(100) is taken to keep all its H, but a dimer's loss of H₂ costs only 1.3 eV on average in r²SCAN+rVV10. So a hot face has some bare dimers, whose reactions are left out, and can outweigh those that are given."}, {"member": "Mo(110), with half a layer of O in threefold hollows (2×1)", "note": "aniline → NHPh* + H*, by N–H scission, on the face's metal atoms. Another reaction is quicker, but mostly turns back (aniline → NHPh* + H*, by N–H scission, with the H going to the face's O). In r²SCAN+rVV10 that rate is 10^1.9 s⁻¹.", "r²SCAN+rVV10": 1.15, "rev-vdW-DF2": 1.27, "optB88-vdW": 1.24}, {"member": "Ru(0001), with a full layer of H in fcc hollows", "note": "aniline → NHPh* + H*, by N–H scission. In r²SCAN+rVV10 that rate is 10^-10.9 s⁻¹. By r²SCAN+rVV10 at 250 °C its H could return within a second, so its rate holds only if that H is carried off.", "r²SCAN+rVV10": 2.49, "rev-vdW-DF2": 2.56, "optB88-vdW": 2.51}, {"member": "Ru(0001), with a quarter layer of O in hcp hollows (2×2)", "note": "aniline → C₆H₆N* + H*, by C–H scission, on the face's metal atoms. In r²SCAN+rVV10 that rate is 10^3.7 s⁻¹. By r²SCAN+rVV10 at 250 °C its H could return within a second, so its rate holds only if that H is carried off.", "r²SCAN+rVV10": 0.97, "rev-vdW-DF2": 1.0, "optB88-vdW": 1.11}, {"member": "Si(100)-(2×1), with one Cl on each dimer atom", "note": "Cl* + aniline → NHPh* + HCl. Its saddle is very loose, or another motion's. In r²SCAN+rVV10 that rate is 10^-5.5 s⁻¹.", "r²SCAN+rVV10": 1.93, "rev-vdW-DF2": 1.95, "optB88-vdW": 1.81, "HSE06-D3(BJ)": 1.9}, {"member": "Si(100)-(2×1), with one H on each dimer atom", "note": "aniline → NHPh* + H*, by N–H scission, opening one of the face's Si–Si bonds. One of its bonds parts where no saddle was located, so its saddle is that of another stage. In r²SCAN+rVV10 that rate is 10^-8.5 s⁻¹. Our H-terminated Si(100) is taken to keep all its H, but a dimer's loss of H₂ costs only 2.2 eV on average in r²SCAN+rVV10. So a hot face has some bare dimers, whose reactions are left out, and can outweigh those that are given.", "r²SCAN+rVV10": 2.23, "rev-vdW-DF2": 2.19, "optB88-vdW": 2.06, "HSE06-D3(BJ)": 2.1, "ωB97M-V": 2.11}, {"member": "Si(100)-(2×1), with one NH₂ and one H on each dimer, and every NH₂ on the same side of the row", "note": "aniline → NHPh* + H*, by N–H scission, opening one of the face's Si–Si bonds. One of its bonds parts where no saddle was located, so its saddle is that of another stage. In r²SCAN+rVV10 that rate is 10^-7.7 s⁻¹.", "r²SCAN+rVV10": 2.15, "rev-vdW-DF2": 2.19, "HSE06-D3(BJ)": 2.09, "ωB97M-V": 2.11}, {"member": "Si(100)-(2×1), with one OH and one H on each dimer, and every OH on the same side of the row", "note": "aniline → NHPh* + H*, by N–H scission, opening one of the face's Si–Si bonds. One of its bonds parts where no saddle was located, so its saddle is that of another stage. In r²SCAN+rVV10 that rate is 10^-6.4 s⁻¹.", "r²SCAN+rVV10": 2.01, "rev-vdW-DF2": 2.06, "optB88-vdW": 1.91, "HSE06-D3(BJ)": 1.96, "ωB97M-V": 1.9}, {"member": "Si(110), with one H on each top Si atom", "note": "aniline → NHPh* + H*, by N–H scission, opening one of the face's Si–Si bonds. No value is given, since a reaction is crossed far faster than any lasts, so that the rate would rest on what happens next."}, {"member": "Si₀.₅Ge₀.₅(100), with OH on each dimer's Si and H on its Ge, on alternate sides of the row", "note": "aniline → NHPh* + H*, by N–H scission, opening one of the face's Si–Ge bonds. A stretch of its way has no located saddle, and a higher one may lie there. No value is given, since a reaction is crossed far faster than any lasts, so that the rate would rest on what happens next."}, {"member": "Si₀.₅Ge₀.₅(100)-(2×1), with one H on each dimer atom", "note": "aniline → NHPh* + H*, by N–H scission, opening one of the face's Si–Ge bonds. No value is given, since a reaction is crossed far faster than any lasts, so that the rate would rest on what happens next. Our H-terminated SiGe(100) is taken to keep all its H, but a dimer's loss of H₂ costs only 1.7 eV on average in r²SCAN+rVV10. So a hot face has some bare dimers, whose reactions are left out, and can outweigh those that are given."}, {"member": "TiN(111), with a full layer of F in the places of the next N", "note": "F* + aniline → NHPh* + HF. In r²SCAN+rVV10 that rate is 10^-18.4 s⁻¹.", "r²SCAN+rVV10": 3.26, "rev-vdW-DF2": 3.45, "optB88-vdW": 3.32}, {"member": "TiN(111), with a full layer of O in the places of the next N, and H on one O in three", "note": "OH* + aniline → NHPh* + H₂O. In r²SCAN+rVV10 that rate is 10^-25.1 s⁻¹. Our oxidised TiN ends in a closed, ordered layer, in which each O is bonded to three Ti, with no terminal OH or open Ti. In r²SCAN+rVV10 at 250 °C, eight inhibitors reacted 3 to 26 decades more slowly on it than on our amorphous TiO₂, so a real, disordered oxide on TiN may be far more reactive.", "r²SCAN+rVV10": 3.96, "rev-vdW-DF2": 4.0, "optB88-vdW": 3.88}, {"member": "W(110), with half a layer of O in threefold hollows (2×1)", "note": "aniline → C₆H₆N* + H*, by C–H scission, on the face's metal atoms. Another reaction is quicker, but mostly turns back (aniline → NHPh* + H*, by N–H scission, with the H going to the face's O). No value is given, since a reaction is crossed far faster than any lasts, so that the rate would rest on what happens next."}, {"member": "a disordered RuO₂ layer on Ru(0001), with 3.8 OH per nm² (a model of ruthenium's native oxide)", "note": "OH* + aniline → NHPh* + H₂O. The path rises to its products with no saddle. In r²SCAN+rVV10 that rate is 10^0.7 s⁻¹.", "optB88-vdW": 1.23}, {"member": "amorphous Al₂O₃ with 7.2 F per nm²", "note": "F* + aniline → NHPh* + HF. In r²SCAN+rVV10 its products lie 0.42 eV above that top, which can matter more to its rate. Another reaction is quicker, but mostly turns back (aniline → NHPh* + H*, by N–H scission). In r²SCAN+rVV10 that rate is 10^-8.5 s⁻¹. The face has rearranged under the bound molecule, in that 1 of its Al–F bonds parted. The binding includes that, and no barrier to it was searched for.", "r²SCAN+rVV10": 2.24, "rev-vdW-DF2": 2.16, "optB88-vdW": 2.23, "HSE06-D3(BJ)": 2.17, "ωB97M-V": 2.26}, {"member": "amorphous Al₂O₃ with 7.2 OH per nm²", "note": "OH* + aniline → NHPh* + H₂O. Another reaction is quicker, but mostly turns back (aniline → NHPh* + H*, by N–H scission). In r²SCAN+rVV10 that rate is 10^-2.4 s⁻¹.", "rev-vdW-DF2": 1.7, "optB88-vdW": 1.57, "HSE06-D3(BJ)": 1.58, "ωB97M-V": 1.71}, {"member": "amorphous HfO₂ with 6.7 OH per nm²", "note": "OH* + aniline → NHPh* + H₂O. In r²SCAN+rVV10 its products lie 0.61 eV above that top, which can matter more to its rate. In r²SCAN+rVV10 that rate is 10^0.4 s⁻¹.", "rev-vdW-DF2": 1.42, "optB88-vdW": 1.33, "HSE06-D3(BJ)": 1.15, "ωB97M-V": 1.29}, {"member": "amorphous MoO₃ with 4.1 OH per nm² (a model of molybdenum's native oxide)", "note": "aniline → C₆H₇N(H)*, with what it took from the face in brackets. A path with no barrier was found. No value is given, since a reaction is crossed far faster than any lasts, so that the rate would rest on what happens next. In r²SCAN+rVV10 both the bound molecule and the face have gained spin, so an electron has probably moved between them, and the binding includes that. The bound molecule is an ion, with a Bader charge of +0.9 e and no bond to the face. D3's coefficients for Mo switch near these structures, by a step of about 0.18 eV for each such atom, so HSE06-D3(BJ)'s values are less sure."}, {"member": "amorphous SiO₂ with 4.1 F per nm²", "note": "F* + aniline → NHPh* + HF. In r²SCAN+rVV10 that rate is 10^-7.9 s⁻¹.", "r²SCAN+rVV10": 2.17, "rev-vdW-DF2": 2.21, "optB88-vdW": 2.11, "HSE06-D3(BJ)": 2.17, "ωB97M-V": 2.19}, {"member": "amorphous SiO₂ with 4.1 OH per nm²", "note": "OH* + aniline → NHPh* + H₂O. Its top is a saddle that a separate search of ours found, and wasn't converged again here. In r²SCAN+rVV10 that rate is 10^-5.9 s⁻¹.", "r²SCAN+rVV10": 1.96, "rev-vdW-DF2": 1.95, "optB88-vdW": 1.82, "HSE06-D3(BJ)": 1.94, "ωB97M-V": 2.07}, {"member": "amorphous SiO₂ with 4.1 Si–CH₃ per nm²", "note": "aniline → NHPh* + H*, by N–H scission, opening one of the face's Si–O bonds. One of its bonds parts where no saddle was located, so its saddle is that of another stage. No value is given, since a reaction is crossed far faster than any lasts, so that the rate would rest on what happens next."}, {"member": "amorphous Si₂N₂O with 1.7 NH₂, 3.4 OH and 3.4 NH per nm²", "note": "NH₂* + aniline → NHPh* + NH₃. Another proposed path, which might be lower, came to nothing in DFT. In r²SCAN+rVV10 that rate is 10^-9.0 s⁻¹.", "r²SCAN+rVV10": 2.29, "rev-vdW-DF2": 2.35, "optB88-vdW": 2.24, "HSE06-D3(BJ)": 2.27, "ωB97M-V": 2.34}, {"member": "amorphous Si₃N₄ with 4.3 F and 4.3 NH per nm²", "note": "aniline → NHPh* + H*, by N–H scission, opening one of the face's Si–N bonds. In r²SCAN+rVV10 that rate is 10^-4.3 s⁻¹.", "r²SCAN+rVV10": 1.8, "rev-vdW-DF2": 1.83, "optB88-vdW": 1.72, "HSE06-D3(BJ)": 1.74}, {"member": "amorphous Si₃N₄ with 4.3 NH₂ and 4.3 NH per nm²", "note": "aniline → NHPh* + H*, by N–H scission, opening one of the face's Si–N bonds. In r²SCAN+rVV10 that rate is 10^-7.9 s⁻¹.", "r²SCAN+rVV10": 2.17, "rev-vdW-DF2": 2.25, "optB88-vdW": 2.09, "HSE06-D3(BJ)": 2.08, "ωB97M-V": 2.25}, {"member": "amorphous Ta₂O₅ with 4.7 OH per nm²", "note": "OH* + aniline → NHPh* + H₂O. In r²SCAN+rVV10 its products lie 0.35 eV above that top, which can matter more to its rate. In r²SCAN+rVV10 that rate is 10^-0.1 s⁻¹.", "r²SCAN+rVV10": 1.37, "rev-vdW-DF2": 1.46, "optB88-vdW": 1.35, "HSE06-D3(BJ)": 1.38, "ωB97M-V": 1.45}, {"member": "amorphous TiO₂ with 4.1 OH per nm²", "note": "OH* + aniline → NHPh* + H₂O. In r²SCAN+rVV10 its products lie 0.26 eV above that top, which can matter more to its rate. In r²SCAN+rVV10 that rate is 10^0.9 s⁻¹.", "rev-vdW-DF2": 1.39, "optB88-vdW": 1.21, "HSE06-D3(BJ)": 1.09, "ωB97M-V": 1.36}, {"member": "amorphous WO₃ with 4.1 OH per nm² (a model of tungsten's native oxide)", "note": "aniline → C₆H₇N(H)*, with what it took from the face in brackets. A path with no barrier was found. No value is given, since a reaction is crossed far faster than any lasts, so that the rate would rest on what happens next. D3's coefficients for W switch near these structures, by a step of about 0.13 eV for each such atom, so HSE06-D3(BJ)'s values are less sure."}, {"member": "bare C54-TiSi₂(001)", "note": "aniline → NHPh* + H*, by N–H scission, with further changes of bonds. Bonds other than its own changed too, and the energies include that. In r²SCAN+rVV10 that rate is 10^4.0 s⁻¹. By r²SCAN+rVV10 at 250 °C its H could return within a second, so its rate holds only if that H is carried off. The face has rearranged under the bound molecule, in that 3 of its Si–Si and 2 of its Ti–Si bonds parted. The binding includes that, and no barrier to it was searched for.", "r²SCAN+rVV10": 0.93, "rev-vdW-DF2": 0.91, "optB88-vdW": 0.92}, {"member": "bare Co(0001)", "note": "aniline → NHPh* + H*, by N–H scission. In r²SCAN+rVV10 that rate is 10^4.4 s⁻¹. By r²SCAN+rVV10 at 250 °C its H could return within a second, so its rate holds only if that H is carried off. Even unreacted, the molecule stays bound for over a second.", "r²SCAN+rVV10": 0.9, "rev-vdW-DF2": 0.9, "optB88-vdW": 0.9}, {"member": "bare CoSi₂(111), ending in a Si–Co–Si trilayer", "note": "aniline → C₆H₆N* + H*, by C–H scission. In r²SCAN+rVV10 that rate is 10^3.5 s⁻¹. By r²SCAN+rVV10 at 250 °C its H could return within a second, so its rate holds only if that H is carried off.", "r²SCAN+rVV10": 0.99, "rev-vdW-DF2": 1.34, "optB88-vdW": 1.45}, {"member": "bare Cu(100)", "note": "aniline → NHPh* + H*, by N–H scission. In r²SCAN+rVV10 that rate is 10^2.9 s⁻¹. By r²SCAN+rVV10 at 250 °C its H could return within a second, so its rate holds only if that H is carried off.", "r²SCAN+rVV10": 1.05, "rev-vdW-DF2": 1.5, "optB88-vdW": 1.55}, {"member": "bare Cu(110)", "note": "aniline → NHPh* + H*, by N–H scission. In r²SCAN+rVV10 that rate is 10^3.6 s⁻¹. By r²SCAN+rVV10 at 250 °C its H could return within a second, so its rate holds only if that H is carried off.", "r²SCAN+rVV10": 0.98, "optB88-vdW": 1.34}, {"member": "bare Cu(111)", "note": "aniline → NHPh* + H*, by N–H scission. In r²SCAN+rVV10 that rate is 10^0.4 s⁻¹. By r²SCAN+rVV10 at 250 °C its H could return within a second, so its rate holds only if that H is carried off.", "optB88-vdW": 1.84}, {"member": "bare Ir(111)", "note": "aniline → NHPh* + H*, by N–H scission. In r²SCAN+rVV10 that rate is 10^4.3 s⁻¹. By r²SCAN+rVV10 at 250 °C its H could return within a second, so its rate holds only if that H is carried off. Even unreacted, the molecule stays bound for over a second.", "r²SCAN+rVV10": 0.91, "rev-vdW-DF2": 0.9, "optB88-vdW": 0.9}, {"member": "bare Mo(110)", "note": "aniline → NHPh* + H*, by N–H scission. In r²SCAN+rVV10 that rate is 10^4.4 s⁻¹. By r²SCAN+rVV10 at 250 °C its H could return within a second, so its rate holds only if that H is carried off. Even unreacted, the molecule stays bound for over a second.", "r²SCAN+rVV10": 0.9, "rev-vdW-DF2": 0.9, "optB88-vdW": 0.9}, {"member": "bare NiAl(110)", "note": "aniline → NHPh* + H*, by N–H scission. In r²SCAN+rVV10 that rate is 10^0.9 s⁻¹. By r²SCAN+rVV10 at 250 °C its H could return within a second, so its rate holds only if that H is carried off.", "rev-vdW-DF2": 1.33, "optB88-vdW": 1.27}, {"member": "bare NiSi(010), in the setting Pnma, whose b is the shortest axis", "note": "aniline → NHPh* + H*, by N–H scission. In r²SCAN+rVV10 that rate is 10^4.3 s⁻¹. By r²SCAN+rVV10 at 250 °C its H could return within a second, so its rate holds only if that H is carried off. Even unreacted, the molecule stays bound for over a second.", "r²SCAN+rVV10": 0.91, "rev-vdW-DF2": 0.9, "optB88-vdW": 0.9}, {"member": "bare Pt(111)", "note": "aniline → NHPh* + H*, by N–H scission. In r²SCAN+rVV10 that rate is 10^3.8 s⁻¹. By r²SCAN+rVV10 at 250 °C its H could return within a second, so its rate holds only if that H is carried off. Even unreacted, the molecule stays bound for over a second.", "r²SCAN+rVV10": 0.95, "rev-vdW-DF2": 0.94, "optB88-vdW": 1.01}, {"member": "bare Rh(111)", "note": "aniline → NHPh* + H*, by N–H scission. In r²SCAN+rVV10 that rate is 10^4.3 s⁻¹. By r²SCAN+rVV10 at 250 °C its H could return within a second, so its rate holds only if that H is carried off. Even unreacted, the molecule stays bound for over a second.", "r²SCAN+rVV10": 0.91, "rev-vdW-DF2": 0.91, "optB88-vdW": 0.92}, {"member": "bare Ru(0001)", "note": "aniline → NHPh* + H*, by N–H scission. In r²SCAN+rVV10 that rate is 10^4.4 s⁻¹. By r²SCAN+rVV10 at 250 °C its H could return within a second, so its rate holds only if that H is carried off. Even unreacted, the molecule stays bound for over a second.", "r²SCAN+rVV10": 0.9, "rev-vdW-DF2": 0.9, "optB88-vdW": 0.9}, {"member": "bare Ru(10-10)", "note": "aniline → C₆H₆N* + H*, by C–H scission. In r²SCAN+rVV10 that rate is 10^4.4 s⁻¹. Even unreacted, the molecule stays bound for over a second.", "r²SCAN+rVV10": 0.9, "rev-vdW-DF2": 0.9, "optB88-vdW": 0.9}, {"member": "bare RuO₂(110)", "note": "aniline → C₆H₆N* + H*, by C–H scission. No value is given, since a reaction is crossed far faster than any lasts, so that the rate would rest on what happens next. Even unreacted, the molecule stays bound for over a second."}, {"member": "bare Ta(110)", "note": "aniline → C₆H₆N* + H*, by C–H scission. In r²SCAN+rVV10 that rate is 10^4.4 s⁻¹. Even unreacted, the molecule stays bound for over a second.", "r²SCAN+rVV10": 0.9, "rev-vdW-DF2": 0.9, "optB88-vdW": 0.9}, {"member": "bare TiN(100)", "note": "aniline → C₆H₆N* + H*, by C–H scission, on the face's metal atoms. Another reaction is quicker, but mostly turns back (aniline → NHPh* + H*, by N–H scission, with the H going to the face's N). No value is given, since a reaction is crossed far faster than any lasts, so that the rate would rest on what happens next."}, {"member": "bare W(110)", "note": "aniline → NHPh* + H*, by N–H scission. In r²SCAN+rVV10 that rate is 10^4.4 s⁻¹. By r²SCAN+rVV10 at 250 °C its H could return within a second, so its rate holds only if that H is carried off. Even unreacted, the molecule stays bound for over a second.", "r²SCAN+rVV10": 0.9, "rev-vdW-DF2": 0.9, "optB88-vdW": 0.9}, {"member": "bare WC(0001), ending in W", "note": "aniline → NHPh* + H*, by N–H scission. In r²SCAN+rVV10 that rate is 10^4.4 s⁻¹. By r²SCAN+rVV10 at 250 °C its H could return within a second, so its rate holds only if that H is carried off. Even unreacted, the molecule stays bound for over a second.", "r²SCAN+rVV10": 0.9, "rev-vdW-DF2": 0.9, "optB88-vdW": 0.9}, {"member": "bare amorphous Al₂O₃", "note": "aniline → NHPh* + H*, by N–H scission. No value is given, since a reaction is crossed far faster than any lasts, so that the rate would rest on what happens next."}, {"member": "bare amorphous HfO₂", "note": "aniline → NHPh* + H*, by N–H scission. No value is given, since a reaction is crossed far faster than any lasts, so that the rate would rest on what happens next. Even unreacted, the molecule stays bound for over a second."}, {"member": "bare cubic TaN(100), distorted", "note": "aniline → C₆H₆N* + H*, by C–H scission, on the face's metal atoms. In r²SCAN+rVV10 that rate is 10^1.7 s⁻¹. Even unreacted, the molecule stays bound for over a second. Our TaN(100) has only three planes, which may be too few. ", "rev-vdW-DF2": 1.2, "optB88-vdW": 1.13}, {"member": "bare tetragonal W₂N(001), of the β-Mo₂N type", "note": "aniline → C₆H₆N* + H*, by C–H scission, on the face's metal atoms. In r²SCAN+rVV10 that rate is 10^4.4 s⁻¹. By r²SCAN+rVV10 at 250 °C its H could return within a second, so its rate holds only if that H is carried off. Even unreacted, the molecule stays bound for over a second.", "r²SCAN+rVV10": 0.9, "rev-vdW-DF2": 0.9, "optB88-vdW": 0.9}, {"member": "bare β-Mo₂N(001)", "note": "aniline → C₆H₆N* + H*, by C–H scission, on the face's metal atoms. In r²SCAN+rVV10 that rate is 10^4.4 s⁻¹. By r²SCAN+rVV10 at 250 °C its H could return within a second, so its rate holds only if that H is carried off. Even unreacted, the molecule stays bound for over a second.", "r²SCAN+rVV10": 0.9, "rev-vdW-DF2": 0.9, "optB88-vdW": 0.9}, {"member": "chlorinated monoclinic HfO₂(-111), with 2.3 terminal Cl and 6.9 bridging Cl per nm²", "note": "Cl* + aniline → NHPh* + HCl. Its saddle is very loose, or another motion's. In r²SCAN+rVV10 that rate is 10^-10.6 s⁻¹.", "r²SCAN+rVV10": 2.45, "rev-vdW-DF2": 2.5, "optB88-vdW": 2.38, "HSE06-D3(BJ)": 2.28, "ωB97M-V": 2.4}, {"member": "dried amorphous SiO₂, with strained, exposed Si and 1.4 free OH per nm²", "note": "aniline → NHPh* + H*, by N–H scission, opening one of the face's Si–O bonds. No value is given, since a reaction is crossed far faster than any lasts, so that the rate would rest on what happens next."}, {"member": "hydroxylated hexagonal La₂O₃(0001), with 10.0 OH per nm²", "note": "OH* + aniline → NHPh* + H₂O. In r²SCAN+rVV10 its products lie 1.38 eV above that top, which can matter more to its rate. In r²SCAN+rVV10 that rate is 10^-2.6 s⁻¹. The face has rearranged under the bound molecule, in that 2 of its La–O bonds parted. The binding includes that, and no barrier to it was searched for.", "rev-vdW-DF2": 1.7, "HSE06-D3(BJ)": 1.39, "ωB97M-V": 1.64}, {"member": "hydroxylated monoclinic HfO₂(-111), with 2.3 terminal OH and 2.3 bridging OH per nm²", "note": "OH* + aniline → NHPh* + H₂O. Its top has no imaginary vibration among the atoms that were moved, so it's very flat, or needs more of the face to move. In r²SCAN+rVV10 its products lie 0.71 eV above that top, which can matter more to its rate. Another reaction is quicker, but mostly turns back (aniline → NHPh* + H*, by N–H scission). In r²SCAN+rVV10 that rate is 10^-0.4 s⁻¹.", "r²SCAN+rVV10": 1.39, "optB88-vdW": 1.34, "HSE06-D3(BJ)": 1.29, "ωB97M-V": 1.48}, {"member": "hydroxylated monoclinic ZrO₂(-111), with 4.5 bridging OH per nm²", "note": "OH* + aniline → NHPh* + H₂O. In r²SCAN+rVV10 its products lie 1.23 eV above that top, which can matter more to its rate. In r²SCAN+rVV10 that rate is 10^1.6 s⁻¹. The face has rearranged under the bound molecule, in that 1 of its Zr–O bonds parted. The binding includes that, and no barrier to it was searched for.", "rev-vdW-DF2": 1.15, "optB88-vdW": 1.17, "HSE06-D3(BJ)": 1.14}, {"member": "hydroxylated wurtzite ZnO(0001), with 5.6 bridging OH per nm²", "note": "OH* + aniline → NHPh* + H₂O. The path rises to its products with no saddle. In r²SCAN+rVV10 that rate is 10^4.1 s⁻¹. The face has rearranged under the bound molecule, in that 4 of its Zn–O bonds parted. The binding includes that, and no barrier to it was searched for.", "r²SCAN+rVV10": 0.93, "rev-vdW-DF2": 1.0, "optB88-vdW": 0.93, "HSE06-D3(BJ)": 0.9, "ωB97M-V": 0.93}, {"member": "methylated amorphous SiO₂ (a model of SiOCH), with 2.8 Si–CH₃ and 1.4 OH per nm²", "note": "aniline → NHPh* + H*, by N–H scission, opening one of the face's Si–O bonds. No value is given, since a reaction is crossed far faster than any lasts, so that the rate would rest on what happens next."}, {"member": "α-cristobalite SiO₂(101) with 4.9 Cl per nm²", "note": "Cl* + aniline → NHPh* + HCl. In r²SCAN+rVV10 that rate is 10^-8.3 s⁻¹.", "r²SCAN+rVV10": 2.22, "rev-vdW-DF2": 2.28, "optB88-vdW": 2.12, "HSE06-D3(BJ)": 2.19, "ωB97M-V": 2.14}, {"member": "α-cristobalite SiO₂(101) with 4.9 NH₂ per nm²", "note": "NH₂* + aniline → NHPh* + NH₃. In r²SCAN+rVV10 that rate is 10^-8.8 s⁻¹.", "r²SCAN+rVV10": 2.27, "rev-vdW-DF2": 2.29, "optB88-vdW": 2.16, "HSE06-D3(BJ)": 2.25, "ωB97M-V": 2.42}, {"member": "α-cristobalite SiO₂(101) with 4.9 OCH₃ per nm²", "note": "OMe* + aniline → NHPh* + MeOH. In r²SCAN+rVV10 that rate is 10^-14.7 s⁻¹.", "r²SCAN+rVV10": 2.88, "rev-vdW-DF2": 2.97, "optB88-vdW": 2.81, "HSE06-D3(BJ)": 2.97, "ωB97M-V": 2.94}, {"member": "α-cristobalite SiO₂(101) with 4.9 Si–H per nm²", "note": "Si–H* + aniline → Si–NHPh* + H₂. In r²SCAN+rVV10 that rate is 10^-13.7 s⁻¹.", "r²SCAN+rVV10": 2.78, "rev-vdW-DF2": 2.83, "optB88-vdW": 2.73, "HSE06-D3(BJ)": 2.75, "ωB97M-V": 2.87}, {"member": "α-cristobalite SiO₂(101) with 4.9 single silanols per nm²", "note": "OH* + aniline → NHPh* + H₂O. In r²SCAN+rVV10 that rate is 10^-9.9 s⁻¹.", "r²SCAN+rVV10": 2.38, "rev-vdW-DF2": 2.38, "optB88-vdW": 2.27, "HSE06-D3(BJ)": 2.32, "ωB97M-V": 2.45}, {"member": "β-Si₃N₄(0001) with 6.0 Cl and 6.0 NH per nm²", "note": "Cl* + aniline → NHPh* + HCl. In r²SCAN+rVV10 that rate is 10^-15.6 s⁻¹.", "r²SCAN+rVV10": 2.97, "rev-vdW-DF2": 2.92, "optB88-vdW": 2.8, "HSE06-D3(BJ)": 2.94, "ωB97M-V": 2.92}, {"member": "β-Si₃N₄(0001) with 6.0 OH and 6.0 NH per nm²", "note": "OH* + aniline → NHPh* + H₂O. In r²SCAN+rVV10 that rate is 10^-19.2 s⁻¹.", "r²SCAN+rVV10": 3.34, "rev-vdW-DF2": 3.3, "optB88-vdW": 3.18, "HSE06-D3(BJ)": 3.33, "ωB97M-V": 3.34}, {"member": "β-Si₃N₄(0001) with 6.0 Si–H and 6.0 NH per nm²", "note": "Si–H* + aniline → Si–NHPh* + H₂. Another reaction is quicker, but mostly turns back (aniline → NHPh* + H*, by N–H scission, opening one of the face's Si–N bonds). In r²SCAN+rVV10 that rate is 10^-16.5 s⁻¹.", "r²SCAN+rVV10": 3.06, "rev-vdW-DF2": 3.05, "optB88-vdW": 3.01, "HSE06-D3(BJ)": 3.0, "ωB97M-V": 3.18}]}]}